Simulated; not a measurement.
{"formula": "Ti2AlC", "space_group": "R-3m", "property": "pair of antisites", "of": {"defect": "Al and Ti on each other's sites", "charge": 0}, "method": {"name": "r²SCAN supercell, relaxed in a fixed cell", "program": "dft", "known_error": "It wasn't checked against measurement; in our tests larger cells changed it by up to 0.52 eV, and may change it by more where the two atoms aren't neighbours or leave their sites."}, "notes": ["Two nearby atoms of unlike elements, from among Al and Ti, were exchanged in a supercell of 64 atoms that repeats every 9.9 Å, and all atoms were relaxed in the fixed cell."], "caution": "The crystal's structure or ground state is in some doubt; see the notes after the results.", "values": {"energy_to_exchange_two_nearby_atoms_eV": 2.42}, "structure": {"cell": {"a": 3.056, "c": 20.656}, "sites": [["Ti", "6c", 0, 0, 0.2221], ["Al", "3a", 0, 0, 0], ["C", "3b", 0, 0, 0.5]], "relaxed_in": "r²SCAN", "starting_structure": "a calculated one from the Alexandria database"}, "ground_state": {"method": "r²SCAN", "program": "dft", "energy_above_hull_meV_per_atom": 47, "magnetic_order": "none"}, "notes_on_the_results": {"notes": ["The pair is Al–Ti (2.90 Å), whose exchange takes 2.42 eV.", "The mean distance to the atoms that were nearest to each site goes from 2.98 to 2.96 Å with Ti on Al's site (5 Ti and 7 Al) and from 2.10 to 2.10 Å with Al on Ti's site (3 C).", "The exchanged atoms' moments: Ti +1.1 μB, against +0.0 on its own site. Each is counted in a sphere whose size follows the atom's shortest bond, so part of a change can come from that. It has a moment of 2.78 μB.", "A learned potential (PET-OMat) gave DFT its first guess, and found no other low minimum by pushing the atoms around this pair, leaving aside any in which it goes back.", "The remaining notes are on the crystal's structure and ground state.", "The crystal lies 47 meV per atom above another structure of this formula, one from the Materials Project in space group P6_3/mmc."]}, "run_times": {"this_property": ["The learned potential PET-OMat, relaxations of a supercell with an antisite pair (64 atoms, 1 defect position): 24 s on 16 vCPUs (Intel Xeon).", "r²SCAN relaxation in a fixed cell, 3 runs (64 atoms, 3×3×3 k-mesh): from 50 s (4 steps) to 1.8 min (spin-polarised, 4 steps) on 16 vCPUs (AMD EPYC), summing to 3.7 min.", "r²SCAN single point, 3 runs: from 15 s (4 atoms, 2,800 k-points) to 5.1 min (64 atoms, 175 k-points, spin-polarised) on 16 vCPUs (AMD EPYC), summing to 6.4 min.", "r²SCAN single point (4 atoms, 432 k-points): 5 s on 4 vCPUs (AMD EPYC).", "Together these used 2.8 vCPU-hours.", "Its runs, timed or not, include those on the perfect crystal."]}}